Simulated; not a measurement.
{"formula": "Mn2VAl", "space_group": "Fm-3m", "property": "relaxed structure and ground state", "method": {"name": "r²SCAN0", "program": "dft", "in_general": "The crystal is relaxed with density functional theory in a plane-wave PAW code, using r²SCAN0, a hybrid of r²SCAN with a quarter of exact exchange, with spin. DFT starts from a learned potential's guess (PET-MAD or PET-OMat) where that lies near the starting structure, and from the starting structure too where the guess goes far. A few collinear magnetic orders are tried wherever a moment survives, and the relaxation keeps the starting symmetry unless such an order lowers it. All this is at 0 K, for perfectly ordered crystals, without zero-point energy, spin–orbit coupling, a Hubbard U or long-range dispersion forces. Here r²SCAN relaxes each crystal first and searches its magnetic orders. r²SCAN0 then relaxes it again on a coarser k-mesh, and its energy is corrected to the usual mesh by the change that r²SCAN shows between the two. In HSE06, where we tested it, that leaves an error of about 2 meV per atom in an insulator, and up to 20 in a metal. Where both functionals give a crystal no moments and a gap of over 0.15 eV, and r²SCAN shows that the coarser mesh displaces its structure, that is corrected in the same way.", "caveats": ["In a magnetic alloy or element, r²SCAN0 has several states of the d orbitals, and one of lower symmetry may lie below this one. In our tests in HSE06 one did in four of eight such metals, by 0.04 to 0.21 eV per atom."]}, "notes": ["In a magnetic alloy or element, r²SCAN0 has several states of the d orbitals, and one of lower symmetry may lie below this one. In our tests in HSE06 one did in four of eight such metals, by 0.04 to 0.21 eV per atom.", "r²SCAN0 began from r²SCAN's result, and ran on a coarser k-mesh. Its energy is corrected to the usual mesh by the change that r²SCAN shows between the two, which in a metal leaves it uncertain by 5 to 20 meV per atom."], "values": {"volume_Å3_per_atom": 15.43, "density_g_per_cm3": 5.05, "formation_energy_eV_per_atom": -0.428, "band_gap_eV": 0.0, "magnetic_order": "ferrimagnetic", "net_spin_moment_μB_per_formula_unit": 4.9, "largest_atomic_spin_moment_μB": 4.05}, "structure": {"cell": {"a": 6.273}, "sites": [["Mn", "8c", 0.25, 0.25, 0.25], ["V", "4a", 0, 0, 0], ["Al", "4b", 0.5, 0.5, 0.5]], "relaxed_in": "r²SCAN0", "starting_structure": "a calculated one from the Materials Project", "before_relaxation": {"space_group": "Fm-3m", "cell": {"a": 6.061}, "sites": [["Mn", "8c", 0.25, 0.25, 0.25], ["V", "4a", 0, 0, 0], ["Al", "4b", 0.5, 0.5, 0.5]]}}, "notes_on_the_results": {"notes": ["Relaxed Mn₂VAl: space group Fm-3m, 4 atoms in the primitive cell, 15.43 Å³ per atom, 5.05 g/cm³", "Neighbours: Mn has 4 Al at 2.72 Å, 4 V at 2.72 Å and 6 Mn at 3.14 Å. V has 8 Mn at 2.72 Å and 6 Al at 3.14 Å. Al has 8 Mn at 2.72 Å and 6 V at 3.14 Å.", "Formation energy: −0.428 eV per atom, from antiferromagnetic δ-Mn (space group Im-3m, not its usual form), bcc V (space group Im-3m, ferromagnetic in the lowest state that our search found in r²SCAN0, unlike the real metal) and fcc Al (space group Fm-3m).", "Magnetism: ferrimagnetic, with a net moment of 4.90 μB per formula unit (μ₀M = 0.926 T). Spins are opposed in all of the Mn–V pairs at 2.72 Å and in none of the Mn–Mn pairs at 3.14 Å. The moments within atomic spheres, whose radii are about 0.4 of each atom's shortest bond and so grow with it, are Mn 4.05, V −2.62, Al −0.07 μB. This order is the lowest that a search in r²SCAN found from seven collinear starts.", "r²SCAN had relaxed the crystal to 13.87 Å³ per atom.", "Band gap (r²SCAN0): none, so it is a metal."]}, "run_times": {"this_calculation": ["r²SCAN single point, 2 runs (spin-polarised): 14 s (4 atoms, 6×6×6 k-mesh) and 17 s (8 atoms, 256 k-points, light settings) on 4 vCPUs.", "r²SCAN relaxation (4 atoms, 9×9×9 k-mesh, spin-polarised, 7 steps): 13 s on 4 vCPUs (AMD EPYC).", "r²SCAN relaxation, 2 runs (spin-polarised): 8 s (4 atoms, 16×16×16 k-mesh, 5 steps) and 12 s (8 atoms, 392 k-points, 7 steps) on 16 vCPUs (AMD EPYC).", "r²SCAN single point, 9 runs (spin-polarised): from 5 s (4 atoms, 8×8×8 k-mesh, light settings) to 16 s (8 atoms, 256 k-points, light settings) on 4 vCPUs, summing to 84 s.", "r²SCAN0 single point, 2 runs (4 atoms, 432 k-points, spin-polarised): 2.1 min each on 16 vCPUs (Intel Xeon).", "r²SCAN0 relaxation (4 atoms, 432 k-points, spin-polarised, 6 steps): 2.9 min on 16 vCPUs (AMD EPYC).", "Together these used 2.1 vCPU-hours."]}}